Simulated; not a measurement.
{"formula": "Na3Tl(PO4)2", "space_group": "C2/m", "property": "orbital make-up of the electronic states", "method": {"name": "r²SCAN, with Löwdin's projections of the states", "program": "our DFT code", "known_error": "In our tests on 61 crystals, our DFT code and VASP agreed within 0.05 eV on a centre and 1 point on a share nine times in ten, but another choice of orbitals often changes a share by 10 to 60% of itself, and typically moves a centre by 0.1 eV, or by 0.3 for an early metal's d and 0.7 for a metal's p."}, "notes": ["Our DFT code projects the states on free atoms' orbitals, made orthogonal by Löwdin's method, and our own script averages over energy, so counts and shares are approximate.", "A shell's centre is the mean energy of the middle 80% of its filled states, over all its element's atoms, and its marks are the means around their 10% and 90% points. Its count includes its share of the bonds, so a formally empty shell has one too.", "What a shell has below the lowest energy that is counted, as in the 2s bands of N, O and F, is left out, so its count can be short.", "Energies are from the valence-band top, and states are counted down to −12 eV, or −17 for Tl 6s. A shell may have gaps between its marks, so its centre is a mean and needn't be a level. Weight in a distant band can pull a mark far out, and the centre too.", "The shares of the highest filled and the lowest empty state are means over any states that are degenerate with them. Those within 0.3 eV can differ, since a flatter band nearby can outweigh that state.", "The rest of the states lies in shells that aren't named, such as most elements' outer s, or in no orbital, as between the atoms. Most metals' empty p shells aren't projected on, so their neighbours' counts and shares take in part of that weight.", "These states are calculated without spin–orbit coupling, which would split Tl 6p.", "The remaining notes are on the crystal's structure and ground state.", "The gap in r²SCAN is typically 20 to 30% too narrow, by our tests."], "structure": {"cell": {"a": 8.742, "b": 5.545, "c": 7.022, "beta": 90.67}, "sites": [["Na", "2a", 0, 0, 0], ["Na", "4i", 0.3122, 0, 0.2065], ["Tl", "2c", 0, 0, 0.5], ["P", "4i", 0.3465, 0, 0.7235], ["O", "4i", 0.2414, 0, 0.8925], ["O", "4i", 0.2565, 0, 0.5334], ["O", "8j", 0.0467, 0.2736, 0.2661]], "relaxed_in": "r²SCAN", "starting_structure": "a calculated one, made by putting other elements into a structure from the Materials Project or the Crystallography Open Database and relaxing it with the learned potential PET-OMat"}, "values": {"filled_shells": {"Tl 6s": {"electrons_per_atom": 0.7, "centre_eV": -6.19, "lower_mark_eV": -8.3, "upper_mark_eV": -2.7}, "Tl 6p": {"electrons_per_atom": 0.7, "centre_eV": -4.48, "lower_mark_eV": -7.3, "upper_mark_eV": -2.1}, "P 3p": {"electrons_per_atom": 1.1, "centre_eV": -4.83, "lower_mark_eV": -6.3, "upper_mark_eV": -2.9}, "O 2p": {"electrons_per_atom": 5.1, "centre_eV": -2.64, "lower_mark_eV": -6.1, "upper_mark_eV": -0.6}}, "shares_within_0.3_eV_of_the_valence_band_top_percent": {"O 2p": 97, "the rest": 2}, "shares_within_0.3_eV_of_the_conduction_band_bottom_percent": {"Tl 6s": 42, "O 2p": 30, "P 3p": 2, "the rest": 26}, "shares_of_the_highest_filled_state_percent": {"O 2p": 98, "the rest": 2}, "shares_of_the_lowest_empty_state_percent": {"Tl 6s": 39, "O 2p": 26, "P 3p": 2, "the rest": 33}}, "ground_state": {"method": "r²SCAN", "program": "our DFT code", "energy_above_hull_meV_per_atom": 0, "magnetic_order": "none"}, "run_times": {"this_property": ["Our DFT code, r²SCAN single point with density of states (14 atoms, 144 k-points, 1,152-point k-mesh for the density of states): 16 s on 16 vCPUs (AMD EPYC)."]}}